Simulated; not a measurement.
{"formula": "ScAlCO", "space_group": "P6_3mc", "property": "point defect", "of": {"defect": "C on O's site"}, "method": {"name": "HSE06 supercell at one k-point, with the atoms held where r²SCAN left them after a search in PBEsol, and corrected for its size", "program": "VASP 6.6.1, with our DFT code for the band gap and the permittivities, and pydefect 0.10.1 for the correction"}, "notes": ["Charges from 0 to −2 were calculated, in a supercell of 72 atoms whose images lie 9.7 Å apart. There, at one mean-value k-point, away from Γ, VASP relaxed nine defect structures with PBEsol, and then, with r²SCAN, the best at each charge that the defect held. A relaxation stops, often at its first step in the second functional, once it is predicted to gain under 4 meV more in the first or 8 meV in the second, and that gain is counted. One that runs out of steps may have up to 50 meV left. The size correction (after Kumagai and Oba) uses a static permittivity of 13 to 22 by axis.", "Each charge's spin was chosen at a k-point that splits degenerate levels, and in PBEsol unless another came close there, so a higher one may be the true one. Only the nearest neighbours are listed, so longer bonds may be left out.", "The remaining notes are on the crystal's structure and ground state.", "The gap in r²SCAN is typically 20 to 30% too narrow, by our tests."], "values": {"host_band_gap_eV": 2.17, "stable_charges": [0, -1, -2], "further_charges_may_be_stable": true, "transition_levels": [{"charges": "0/-1", "above_valence_band_eV": 0.46, "below_conduction_band_eV": 1.71}, {"charges": "-1/-2", "above_valence_band_eV": 0.93, "below_conduction_band_eV": 1.25}]}, "structure": {"cell": {"a": 3.245, "c": 10.177}, "sites": [["Sc", "2b", "1/3", "2/3", 0], ["Al", "2a", 0, 0, 0.2167], ["C", "2b", "1/3", "2/3", 0.6381], ["O", "2a", 0, 0, 0.3932]], "relaxed_in": "r²SCAN", "starting_structure": "a calculated one from the Materials Project"}, "ground_state": {"method": "r²SCAN", "program": "our DFT code", "energy_above_hull_meV_per_atom": 0, "magnetic_order": "none"}, "notes_on_the_results": {"notes": ["VASP then ran HSE06 on four of the defect's structures and on the perfect cell, with the atoms held. Those are the states that were stable in r²SCAN or might become so, and the hybrid hasn't tested any other charge. The valence-band top is the perfect cell's highest level, moved by r²SCAN's step from its k-point to the true top, and the gap of 2.2 eV is HSE06's by our DFT code.", "As the Fermi level rises through the gap, the defect's charge goes from 0 to −1, then −2. (0/−1) lies 0.46 eV above the valence-band top and 1.71 eV below the conduction-band bottom. (−1/−2) lies 0.93 eV above the valence-band top and 1.25 eV below the conduction-band bottom. No positive state was found to be stable in the gap.", "Counting from the valence-band top, the study from r²SCAN's energies, in the same gap, has (0/−1) at 0.15 eV; (−1/−2) at 0.94 eV. Not all of that study's levels are settled.", "At a charge of −2, it has 1 Al at 1.86 Å and 3 Sc at 2.07 Å, where O had 1 Al at 1.80 Å and 3 Sc at 2.17 Å. At a charge of −1, with one unpaired electron and 50% of the atoms' spin on one C, it has 1 Al at 1.89 Å and 3 Sc at 2.10 to 2.15 Å, where O had 1 Al at 1.80 Å and 3 Sc at 2.17 Å. At a charge of 0, with two unpaired electrons and 49% of the atoms' spin on one C, it has 1 Al at 1.91 Å and 3 Sc at 2.18 Å, where O had 1 Al at 1.80 Å and 3 Sc at 2.17 Å.", "No run was made at a positive charge, since the search stops where PBEsol shows no level of the defect's own for more holes, so such a state isn't ruled out."], "on_the_method": {"known_error": "This sort of defect wasn't checked systematically, but donors' levels deeper than 0.1 eV were 0.3 eV from measured ones on average, and anion vacancies' 0.5 eV."}}, "run_times": {"this_property": ["Our DFT code, r²SCAN single point (8 atoms, 147 k-points): 4 s on 4 vCPUs (Intel Xeon 6975P-C).", "Our DFT code, HSE06 single point with band energies (8 atoms, 147 k-points, bands at 2 k-points): 23 s on 16 vCPUs (AMD EPYC).", "Our DFT code, r²SCAN single point with band energies (8 atoms, 243 k-points, bands at 4 k-points): 5 s on 4 vCPUs (AMD EPYC).", "Our DFT code, r²SCAN DFPT Γ-point phonons, permittivity and Born charges with their ground state (8 atoms, 243 k-points, 576-point k-mesh for the density and further k-points of its own for the field's response): 21 s on 16 vCPUs (AMD EPYC).", "pydefect, finite-size charge corrections, 15 runs: 2 to 7 s each on 4 vCPUs (AMD EPYC), summing to 56 s.", "Its runs, timed or not, include those on the perfect crystal, and the semilocal search for the defect's structures."]}}